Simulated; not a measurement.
{"material": "amorphous TeO₂", "defect": "O vacancy", "method": "These results are calculated by density functional theory, in the hybrid HSE06 unless a key names another functional. The film is modelled by 6 periodic cells, with no surface, which were chosen from 8 for a low energy and a wide gap. First the learned potential PET-MAD-S 1.6 quenched them from the melt at about 50 K/ps, with springs to keep hot anions from pairing. r²SCAN then aged each by keeping whichever of over 100 local disturbances lowered it, and r²SCAN+rVV10 relaxed it to zero stress. Plain r²SCAN then relaxed its atoms once more. Each site is a random O atom of a cell. The film only relaxes about the defect, and isn't melted or annealed with it. The search can move the defect by a bond or more, and to another place at each charge. Our plane-wave PAW DFT code relaxed each charge at fixed volume and spin, first in r²SCAN (500 eV) from distorted starts and from the neighbouring charges' structures, and then in HSE06 (450 eV) from the best of those, at Γ. Spin–orbit coupling and zero-point motion are left out. Charged cells have Kumagai and Oba's correction, and vertical levels that of Gake et al., both in our own code, with the film's dielectric constants from perturbation theory in r²SCAN, at Γ in one to three of its cells.", "known_error": "In our tests, mostly on vacancies, H and main-group guests in oxides and nitrides, a site's thermodynamic level in HSE06 moved by 0.05 eV in VASP at the same structures (root mean square), by 0.2 in a cell four times as large, and by 0.2 with 60% more starts, which moved a mean of six sites by 0.1. Most hardly moved, and a few by 1 eV or more. Those starts moved HSE06's vertical levels by 0.4 eV, and formation energies in both HSE06 and r²SCAN by 0.2, apart from two sites in Si₃N₄. Where we compared them, HSE06's gaps of such cells lay from about 1.5 eV under measured ones (SiO₂ and AlN) to about 1 over (Nb₂O₅), so whether a level near an edge is in a real film's gap isn't settled.", "check_against_measurements": "In HSE06, eleven vertical levels in amorphous oxides were 0.9 eV from measured absorption, photoemission and detrapping energies (root mean square), which misses our bar of 0.6, though an absorption also has the attraction that these leave out. The error in a change was 1.2 eV, against 2.1 for predicting none. HSE06's thermodynamic levels in two silicate glasses failed against redox potentials in melts: under 80% of pairs were in order, and changes were worse than predicting none. A melt compensates each charge and these cells don't, and the errors follow the defect's charge, by about 1 eV for each unit.", "definitions": "A level is the Fermi level at which two relaxed charges are equal in energy, whatever barrier lies between them. A vertical level keeps the atoms of its first charge, and has no attraction between electron and hole. Each method's edges are its own highest filled and lowest empty levels of the same cell with nothing added. They can be tail states, and they and the film's own traps can lie on the miscoordinated atoms that a fast quench leaves. U is the level at which a charge gains an electron less that at which it loses one. It is given only at sites where every carrier is on or beside the defect, so its mean needn't be the difference of the mean levels. A carrier counts as spread if under about half of it lies in a sphere of 15 atoms' volume. So small a cell can't hold a shallow, hydrogen-like state. A state with no unpaired electron is spin-restricted. Each method has its own state of each charge, which is the lowest that it found, except that one with a spread carrier has to be 0.7 eV lower to count, and one with a carrier trapped elsewhere 0.5 eV. Charges that weren't tried can be lower, as the film itself can trap further carriers. A bond is any contact within 0.45 Å of the covalent radii's sum that no third atom bridges at over 80°. Formation energies have the Fermi level at the method's own valence edge, and exchange atoms with O₂ molecules. They leave out what the glass itself gained, where undoing the defect shows a gain. That as first relaxed is of the vacancy where it was made, with no search. An atom's spin or share is that in its Voronoi cell.", "charges_tried": ["+2", "+1", "0", "−1", "−2"], "site": "4 of 6", "place_angstrom": [7.74, 7.01, 8.02], "bonds_of_the_O_that_was_there_in_r2scan": "Te at 1.83, Te at 2.15 Å", "the_host_cells_atoms_by_number_of_bonds_in_r2scan": {"O": {"1": 3, "2": 59, "3": 6}, "Te": {"3": 8, "4": 15, "5": 11}}, "structure_before_relaxing_made_from_the_r2scan_host": {"lattice_angstrom": [[12.537, -0.058, 0.458], [-0.056, 11.544, 0.26], [0.458, 0.265, 11.559]], "positions_angstrom": {"O1": [10.78, 6.25, 7.0], "O2": [3.38, 7.62, 10.24], "O3": [12.35, 3.47, 6.59], "O4": [8.45, 5.75, 5.36], "O5": [10.99, 3.39, 11.59], "O6": [0.16, 9.71, 6.45], "O7": [2.92, 10.2, 11.82], "O8": [7.01, 1.0, 10.24], "O9": [11.35, 1.76, 4.79], "O10": [3.28, 4.28, 3.96], "O11": [6.28, 2.68, 6.14], "O12": [9.64, 2.76, 2.69], "O13": [7.9, 2.53, 0.79], "O14": [8.27, 0.73, 6.98], "O15": [9.73, 3.59, 6.33], "O16": [2.31, -0.44, 7.22], "O17": [4.28, 2.74, 9.45], "O18": [11.48, 2.67, 8.94], "O19": [4.43, 6.4, 12.42], "O20": [1.34, 10.95, 2.54], "O21": [1.52, 6.46, 3.62], "O22": [1.85, 5.16, 6.07], "O23": [5.46, 1.57, 0.75], "O24": [4.84, 11.61, 3.21], "O25": [7.72, 4.66, 2.72], "O26": [6.37, 2.29, 3.36], "O27": [4.58, 11.33, 9.63], "O28": [5.67, 8.5, 7.51], "O29": [2.14, 4.3, 10.76], "O30": [10.29, 7.3, 3.62], "O31": [10.35, 7.36, 0.86], "O32": [10.05, 8.6, 7.93], "O33": [11.82, 0.86, 2.49], "O34": [3.6, 8.21, 2.86], "O35": [6.98, 10.05, 10.44], "O36": [2.9, 8.18, 7.57], "O37": [4.67, 8.63, 0.32], "O38": [9.63, 0.25, 1.19], "O39": [6.56, 9.25, 3.88], "O40": [3.01, 2.3, 0.75], "O41": [5.58, 5.67, 7.06], "O42": [5.93, 11.35, 5.8], "O43": [8.91, 8.07, 10.22], "O44": [6.93, 10.94, 1.59], "O45": [7.34, 8.33, 0.96], "O46": [5.19, 3.94, 1.49], "O47": [10.16, 10.73, 6.66], "O48": [1.02, 9.2, 9.26], "O49": [8.82, 2.9, 9.76], "O50": [11.47, 10.47, 4.43], "O51": [1.34, 2.24, 2.89], "O52": [12.22, 9.39, 1.2], "O53": [3.96, 9.32, 5.34], "O54": [3.1, 5.12, 8.42], "O55": [9.08, 9.53, 2.62], "O56": [1.91, 1.06, 9.57], "O57": [4.04, 6.66, 5.15], "O58": [2.25, 2.69, 7.28], "O59": [9.95, 11.22, 9.35], "O60": [6.67, 5.86, 0.29], "O61": [8.89, 8.91, 5.25], "O62": [5.78, 4.79, 4.5], "O63": [1.53, 4.6, 1.81], "O64": [11.48, 7.15, 9.66], "O65": [12.71, 0.88, 6.87], "O66": [0.73, 7.44, 10.99], "O67": [10.93, 4.95, 2.21], "Te68": [3.86, 4.52, 10.01], "Te69": [11.04, 2.03, 6.73], "Te70": [0.45, 0.61, 3.63], "Te71": [7.11, 2.78, 10.92], "Te72": [6.55, 11.16, 3.78], "Te73": [8.9, 10.4, 8.1], "Te74": [4.1, 9.6, 7.18], "Te75": [10.44, 2.04, 10.33], "Te76": [5.58, 5.74, 1.83], "Te77": [5.58, 11.17, 11.2], "Te78": [6.41, 1.03, 6.96], "Te79": [9.97, 0.86, 2.95], "Te80": [11.49, 6.75, 2.25], "Te81": [1.1, 4.16, 7.5], "Te82": [0.91, 10.87, 0.69], "Te83": [8.3, 8.12, 3.68], "Te84": [2.99, 7.88, 0.73], "Te85": [4.61, 2.18, 2.3], "Te86": [9.21, 4.03, 1.27], "Te87": [3.28, 1.3, 8.41], "Te88": [4.22, 4.83, 5.76], "Te89": [11.85, 8.58, 10.97], "Te90": [7.32, 3.64, 4.33], "Te91": [8.41, 10.08, 0.89], "Te92": [2.71, 7.94, 4.46], "Te93": [1.26, 2.94, 0.89], "Te94": [0.41, 11.0, 7.84], "Te95": [10.24, 5.22, 5.53], "Te96": [9.75, 6.88, 8.78], "Te97": [1.85, 7.46, 9.15], "Te98": [1.41, 4.57, 3.79], "Te99": [6.65, 7.13, 6.54], "Te100": [11.05, 9.24, 5.81], "Te101": [7.05, 8.03, 10.84]}}, "gap_in_hse06_ev": 3.91, "gap_in_r2scan_ev": 3.1, "levels": [{"charges": "+2/+1", "above_valence_edge_in_hse06_ev": 2.04, "below_conduction_edge_in_hse06_ev": 1.86, "above_valence_edge_in_r2scan_ev": 1.6}, {"charges": "+1/0", "above_valence_edge_in_hse06_ev": 1.29, "below_conduction_edge_in_hse06_ev": 2.61, "above_valence_edge_in_r2scan_ev": 0.86}, {"charges": "0/−1", "above_valence_edge_in_hse06_ev": 2.86, "below_conduction_edge_in_hse06_ev": 1.05, "above_valence_edge_in_r2scan_ev": 2.25, "notes_on_hse06": ["Here a carrier lies mainly on the film's atoms beyond the defect's first neighbours at charge −1, in a trap that the film has anyway or that the defect made, or the defect has moved."]}, {"charges": "−1/−2", "above_valence_edge_in_hse06_ev": 2.06, "below_conduction_edge_in_hse06_ev": 1.85, "above_valence_edge_in_r2scan_ev": 1.63, "notes_on_hse06": ["Here a carrier lies mainly on the film's atoms beyond the defect's first neighbours at charge −1 and −2, in a trap that the film has anyway or that the defect made, or the defect has moved."]}, {"charges": "+2/0", "above_valence_edge_in_hse06_ev": 1.67, "below_conduction_edge_in_hse06_ev": 2.24, "above_valence_edge_in_r2scan_ev": 1.23}, {"charges": "0/−2", "above_valence_edge_in_hse06_ev": 2.46, "below_conduction_edge_in_hse06_ev": 1.45, "above_valence_edge_in_r2scan_ev": 1.94, "notes_on_hse06": ["Here a carrier lies mainly on the film's atoms beyond the defect's first neighbours at charge −2, in a trap that the film has anyway or that the defect made, or the defect has moved."]}], "vertical_levels": [{"from_charge": "+1", "to_charge": "+2", "above_valence_edge_in_hse06_ev": -0.24, "below_conduction_edge_in_hse06_ev": 4.14, "notes_on_hse06": ["Here it lies within the valence band."]}, {"from_charge": "+1", "to_charge": "0", "above_valence_edge_in_hse06_ev": 2.14, "below_conduction_edge_in_hse06_ev": 1.77}, {"from_charge": "0", "to_charge": "+1", "above_valence_edge_in_hse06_ev": 0.49, "below_conduction_edge_in_hse06_ev": 3.42}], "u_by_charge_in_hse06_ev": {"+1": -0.75}, "neutral_formation_energy_as_first_relaxed_in_hse06_ev": 1.75, "neutral_formation_energy_as_first_relaxed_in_r2scan_ev": 1.94, "states_in_hse06": [{"charge": "+2", "unpaired_electrons": 0, "lowest_of_the_charges_tried_at_fermi_levels": "below 1.67 eV", "formation_energy_in_hse06_ev": -1.59, "formation_energy_in_r2scan_ev": -0.52, "correction_included_in_hse06_ev": -0.03, "unpaired_electrons_tried_in_either_method": [0], "starts": {"HSE06": 1, "r²SCAN": 13}, "largest_force_ev_per_angstrom": 0.03, "relaxed_positions_of_atoms_that_moved_over_0.15_angstrom": {"O1": [10.73, 5.56, 7.32], "O2": [3.04, 7.53, 10.38], "O3": [12.46, 3.47, 6.4], "O4": [8.62, 5.61, 5.37], "O5": [11.23, 3.35, 11.51], "O6": [0.4, 9.69, 6.06], "O7": [2.47, 9.96, 11.12], "O8": [7.07, 1.24, 10.32], "O9": [11.68, 1.66, 4.42], "O10": [3.31, 4.79, 3.34], "O11": [6.63, 2.74, 6.35], "O12": [9.86, 2.76, 2.56], "O13": [7.89, 2.72, 0.94], "O14": [8.45, 0.61, 7.0], "O15": [10.0, 3.35, 5.68], "O16": [2.38, -0.56, 7.45], "O17": [4.39, 2.98, 9.38], "O18": [11.78, 2.76, 8.81], "O19": [3.83, 6.38, 12.51], "O20": [1.2, 10.73, 1.89], "O21": [0.87, 6.32, 3.55], "O22": [1.8, 5.39, 6.29], "O23": [5.45, 1.78, 0.75], "O24": [4.92, 11.79, 3.22], "O25": [7.98, 4.77, 2.76], "O26": [6.22, 2.52, 3.52], "O27": [4.68, 11.72, 9.74], "O28": [5.62, 8.35, 7.33], "O29": [1.98, 4.52, 10.4], "O30": [10.36, 7.66, 3.55], "O31": [10.15, 7.12, 0.88], "O32": [9.64, 8.15, 7.78], "O33": [11.81, 0.7, 2.09], "O34": [3.53, 7.8, 3.32], "O35": [6.94, 10.25, 10.59], "O36": [2.86, 8.2, 7.79], "O37": [4.38, 8.62, 0.48], "O38": [9.6, 0.53, 0.65], "O39": [6.63, 9.52, 3.89], "O40": [3.01, 3.0, 0.37], "O41": [6.36, 5.72, 7.49], "O42": [6.04, 11.51, 5.78], "O43": [8.38, 7.58, 10.16], "O44": [6.89, 11.08, 1.31], "O45": [7.16, 8.36, 0.88], "O46": [5.19, 4.07, 1.61], "O47": [10.45, 10.51, 6.83], "O48": [0.53, 8.89, 9.0], "O49": [8.97, 3.05, 9.91], "O50": [11.51, 10.43, 4.22], "O51": [1.48, 1.97, 2.23], "O52": [11.87, 9.13, 0.85], "O53": [3.74, 9.32, 5.55], "O54": [3.58, 5.46, 8.51], "O55": [8.93, 9.73, 2.31], "O56": [2.16, 1.3, 10.11], "O57": [4.13, 6.51, 5.83], "O58": [2.03, 3.31, 7.7], "O59": [9.77, 10.71, 9.43], "O60": [6.02, 6.08, 0.48], "O61": [9.07, 9.34, 5.04], "O62": [6.04, 5.09, 4.69], "O63": [0.98, 4.52, 1.53], "O64": [10.86, 6.58, 9.75], "O65": [13.02, 0.84, 6.57], "O66": [0.39, 7.16, 10.76], "O67": [10.76, 5.11, 2.56], "Te68": [3.86, 4.55, 10.37], "Te69": [11.31, 1.88, 6.25], "Te70": [0.59, 0.44, 3.07], "Te71": [7.25, 3.02, 11.01], "Te72": [6.59, 11.41, 3.91], "Te73": [8.9, 10.18, 7.96], "Te74": [4.13, 9.52, 7.41], "Te75": [10.61, 2.13, 10.32], "Te76": [4.8, 5.83, 2.15], "Te77": [5.78, 11.52, 11.47], "Te78": [6.64, 1.07, 7.03], "Te79": [9.95, 0.86, 2.43], "Te81": [0.35, 4.27, 7.65], "Te82": [0.51, 10.65, 0.12], "Te83": [8.34, 8.44, 3.57], "Te84": [2.65, 8.02, 0.62], "Te85": [4.69, 2.35, 2.4], "Te86": [9.26, 4.21, 1.44], "Te87": [3.41, 1.36, 8.8], "Te88": [3.4, 4.6, 6.87], "Te89": [11.42, 8.22, 10.84], "Te90": [7.44, 3.91, 4.47], "Te91": [8.15, 9.97, 0.47], "Te92": [2.77, 7.73, 4.95], "Te93": [1.12, 2.93, 0.47], "Te94": [0.48, 10.89, 7.51], "Te95": [10.43, 5.18, 5.51], "Te96": [9.3, 6.56, 8.71], "Te97": [1.61, 7.34, 9.13], "Te98": [1.44, 4.59, 3.42], "Te99": [6.12, 6.8, 6.11], "Te100": [11.11, 9.21, 5.55], "Te101": [6.6, 7.88, 10.97]}}, {"charge": "+1", "unpaired_electrons": 1, "carriers": "on or beside the defect", "formation_energy_in_hse06_ev": 0.45, "formation_energy_in_r2scan_ev": 1.08, "correction_included_in_hse06_ev": 0.0, "atoms_with_most_spin": [{"atom": "Te99", "spin": 0.59, "from_where_the_vacancy_was_made_angstrom": 1.7, "bonds": "O at 1.85, O at 1.90 Å"}], "unpaired_electrons_tried_in_either_method": [1], "starts": {"HSE06": 1, "r²SCAN": 19}, "largest_force_ev_per_angstrom": 0.028, "relaxed_positions_of_atoms_that_moved_over_0.15_angstrom": {"O1": [10.81, 6.1, 7.18], "O2": [3.27, 7.53, 10.37], "O4": [8.49, 5.76, 5.51], "O15": [9.82, 3.52, 6.23], "O16": [2.37, -0.67, 7.11], "O20": [1.24, 10.85, 2.44], "O27": [4.59, 11.49, 9.68], "O36": [2.94, 8.08, 7.71], "O43": [8.72, 8.09, 10.09], "O48": [0.9, 9.04, 9.21], "O52": [12.15, 9.4, 0.99], "O56": [1.89, 0.92, 9.49], "O64": [11.21, 6.93, 9.74], "O66": [0.58, 7.33, 10.96], "Te94": [0.48, 10.91, 7.73], "Te99": [6.76, 7.14, 6.67], "Te101": [6.91, 8.08, 10.85]}}, {"charge": "0", "unpaired_electrons": 0, "carriers": "on or beside the defect", "lowest_of_the_charges_tried_at_fermi_levels": "above 1.67 eV and below 2.46 eV", "formation_energy_in_hse06_ev": 1.75, "formation_energy_in_r2scan_ev": 1.94, "unpaired_electrons_tried_in_either_method": [0, 2], "starts": {"HSE06": 1, "r²SCAN": 23}, "largest_force_ev_per_angstrom": 0.024, "relaxed_positions_of_atoms_that_moved_over_0.15_angstrom": {"O1": [10.78, 6.12, 7.14], "O20": [1.25, 10.86, 2.46], "O28": [5.82, 8.49, 7.58], "O36": [3.02, 8.11, 7.67], "O41": [5.78, 5.68, 7.0], "O43": [8.71, 8.1, 10.09], "O48": [0.93, 9.07, 9.15], "O52": [12.18, 9.4, 1.01], "O64": [11.23, 6.96, 9.73], "Te74": [4.22, 9.5, 7.25], "Te83": [8.13, 8.17, 3.77], "Te88": [4.41, 4.9, 5.78], "Te99": [6.95, 7.16, 6.62], "Te101": [6.91, 8.08, 10.83]}}, {"charge": "−1", "unpaired_electrons": 1, "carriers": "some trapped elsewhere in the film", "formation_energy_in_hse06_ev": 4.61, "formation_energy_in_r2scan_ev": 4.19, "correction_included_in_hse06_ev": 0.06, "atoms_with_most_spin": [{"atom": "Te78", "spin": 0.6, "from_where_the_vacancy_was_made_angstrom": 5.3, "bonds": "O at 1.85, O at 1.89 Å"}, {"atom": "O11", "spin": 0.14, "from_where_the_vacancy_was_made_angstrom": 5.0, "bonds": "Te at 1.85, Te at 2.29 Å"}], "other_minima": [{"uncorrected_energy_over_this_in_hse06_ev": 0.54, "unpaired_electrons": 1, "carriers": "on or beside the defect"}, {"uncorrected_energy_over_this_in_hse06_ev": 0.74, "unpaired_electrons": 1, "carriers": "on or beside the defect"}], "unpaired_electrons_tried_in_either_method": [1], "starts": {"HSE06": 4, "r²SCAN": 21}, "largest_force_ev_per_angstrom": 0.043, "relaxed_positions_of_atoms_that_moved_over_0.15_angstrom": {"O6": [0.02, 9.79, 6.46], "O14": [8.18, 0.89, 7.14], "O19": [4.29, 6.32, 12.45], "O20": [1.21, 10.83, 2.54], "O27": [4.65, 11.47, 9.67], "O28": [5.86, 8.56, 7.43], "O29": [2.2, 4.18, 10.84], "O32": [9.85, 8.65, 7.85], "O34": [3.44, 8.18, 2.83], "O36": [3.11, 8.28, 7.52], "O37": [4.65, 8.52, 0.42], "O39": [6.47, 9.21, 3.74], "O40": [3.05, 2.18, 0.86], "O41": [5.76, 5.7, 6.95], "O42": [5.82, 10.98, 5.88], "O43": [8.69, 8.04, 10.08], "O44": [6.91, 10.94, 1.34], "O47": [10.01, 10.82, 6.65], "O50": [11.3, 10.51, 4.42], "O60": [6.5, 5.89, 0.22], "O64": [11.23, 7.02, 9.62], "O66": [0.69, 7.33, 10.82], "Te72": [6.4, 11.09, 4.11], "Te73": [8.74, 10.57, 8.09], "Te74": [4.42, 9.71, 6.98], "Te78": [6.65, 1.89, 7.63], "Te83": [8.15, 8.15, 3.67], "Te88": [4.38, 4.89, 5.73], "Te96": [9.59, 6.96, 8.67], "Te97": [2.02, 7.56, 8.93], "Te99": [6.95, 7.16, 6.52], "Te100": [10.89, 9.31, 5.82], "Te101": [6.87, 8.05, 10.82]}}, {"charge": "−2", "unpaired_electrons": 0, "carriers": "some trapped elsewhere in the film", "lowest_of_the_charges_tried_at_fermi_levels": "above 2.46 eV", "formation_energy_in_hse06_ev": 6.67, "formation_energy_in_r2scan_ev": 5.82, "correction_included_in_hse06_ev": 0.22, "trapped_pairs": [{"what": "a pair of electrons", "mainly_on": [{"atom": "Te78", "share": 0.56, "from_where_the_vacancy_was_made_angstrom": 5.1, "bonds": "O at 1.94, O at 1.97 Å"}, {"atom": "O11", "share": 0.1, "from_where_the_vacancy_was_made_angstrom": 4.9, "bonds": "Te at 1.94, Te at 2.12 Å"}]}], "other_minima": [{"uncorrected_energy_over_this_in_hse06_ev": 0.76, "unpaired_electrons": 0, "carriers": "on or beside the defect"}], "unpaired_electrons_tried_in_either_method": [0], "starts": {"HSE06": 2, "r²SCAN": 27}, "largest_force_ev_per_angstrom": 0.025, "relaxed_positions_of_atoms_that_moved_over_0.15_angstrom": {"O6": [-0.07, 9.81, 6.52], "O11": [6.13, 2.84, 5.94], "O14": [8.2, 1.09, 7.13], "O20": [1.18, 10.81, 2.62], "O28": [5.87, 8.59, 7.43], "O29": [2.15, 4.16, 10.85], "O32": [9.79, 8.7, 7.81], "O34": [3.42, 8.22, 2.83], "O36": [3.14, 8.3, 7.51], "O39": [6.47, 9.18, 3.65], "O40": [3.02, 2.18, 0.87], "O41": [5.78, 5.73, 6.92], "O42": [5.88, 10.91, 5.82], "O43": [8.7, 8.02, 10.07], "O44": [6.94, 10.95, 1.32], "O47": [9.92, 10.9, 6.61], "O50": [11.29, 10.55, 4.47], "O51": [1.33, 2.11, 2.95], "O53": [3.99, 9.26, 5.19], "O59": [9.79, 11.42, 9.32], "O60": [6.54, 5.87, 0.2], "O61": [8.76, 9.02, 5.15], "O62": [5.83, 4.81, 4.36], "O64": [11.25, 7.08, 9.56], "O66": [0.68, 7.3, 10.83], "Te72": [6.42, 11.04, 4.04], "Te73": [8.63, 10.85, 8.05], "Te74": [4.45, 9.75, 6.94], "Te78": [6.56, 2.05, 7.66], "Te88": [4.41, 4.89, 5.71], "Te89": [11.88, 8.46, 10.88], "Te93": [1.28, 2.82, 1.0], "Te96": [9.61, 7.01, 8.61], "Te97": [2.07, 7.57, 8.92], "Te99": [6.96, 7.19, 6.5], "Te100": [10.82, 9.35, 5.88], "Te101": [6.89, 8.04, 10.8]}}]}